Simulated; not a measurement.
{"formula": "OsSbTe", "space_group": "P2_1/c", "property": "relaxed structure and formation energy", "method": {"name": "r²SCAN", "program": "our DFT code", "known_error": "On compounds other than oxides and halides in our tests, it missed measured formation enthalpies by 0.06 eV per atom and volumes by 1.6% on average. Its competing phases and elements may have used any of our builds. Put on one zero, their energies agreed within 0.13 meV per atom in nine of ten, but about one magnetic run in fifty ended in another state."}, "notes": ["A learned potential took the relaxation's first steps, and DFT finished it. No distortion of lower symmetry was looked for, except any that an order of spins or orbitals brings, so the crystal may be unstable against one.", "The values with spin–orbit coupling rest on a further run, with no atom moved. All the others leave it out. In our tests on six compounds, our DFT code and VASP differed by 0.01 eV per atom on average in the coupling's effect on the formation energy.", "The hull is built from a list of measured and predicted phases of these elements, in the same method. Most of those were relaxed by a learned potential and then loosely by DFT, which in a few left the potential's cell as it was.", "In our tests the cohesive energies of 22 transition metals missed by 0.4 eV per atom on average, and a compound carries its elements' errors in proportion.", "The formation energy is relative to hcp Os, rhombohedral Sb and trigonal Te.", "Our list of phases has no other structure of this formula, so none was compared."], "caution": "Some of these results are doubtful; see the notes after them.", "values": {"formation_energy_eV_per_atom": -0.132, "energy_above_hull_meV_per_atom": 0, "cohesive_energy_eV_per_atom": 4.44, "band_gap_eV": 0.97, "gap_is_direct": false, "least_direct_gap_eV": 1.29, "density_g_per_cm3": 10.82, "volume_Å3_per_atom": 22.48, "magnetic_order": "none", "formation_energy_with_spin_orbit_eV_per_atom": -0.113, "band_gap_with_spin_orbit_eV": 0.92, "least_direct_gap_with_spin_orbit_eV": 1.18, "dimensions_of_bonding": 3, "is_polar": false, "nearest_neighbours_Å": {"Os–Te": 2.61, "Os–Sb": 2.68}, "neighbours": {"Os": "3 Te (2 at 2.61 and 1 at 2.62 Å), 3 Sb (1 at 2.68 and 2 at 2.70 Å) and 1 Os at 3.15 Å", "Sb": "3 Os (1 at 2.68 and 2 at 2.70 Å), 3 Te (1 at 2.91, 1 at 3.43 and 1 at 3.49 Å) and 1 Sb at 3.40 Å [2 more Te at 3.78 to 3.83 Å]", "Te": "3 Os (2 at 2.61 and 1 at 2.62 Å) and 3 Sb (1 at 2.91, 1 at 3.43 and 1 at 3.49 Å)"}, "lowest_mixture_of_other_formulas": [{"formula": "OsSb2Te", "space_group": "P-1", "share_of_atoms": 0.667, "formation_energy_eV_per_atom": -0.141, "structure_is_from": "our own calculations"}, {"formula": "OsTe2", "space_group": "Pnnm", "share_of_atoms": 0.25, "formation_energy_eV_per_atom": -0.146, "structure_is_by_analogy": true}, {"formula": "Os", "share_of_atoms": 0.083}], "energy_above_that_mixture_meV_per_atom": -2}, "measured": ["Measured: density 10.96 g/cm³ (arsenopyrite type, 298 K, X-ray density)."], "structure": {"cell": {"a": 6.663, "b": 6.564, "c": 6.734, "beta": 113.63}, "sites": [["Os", "4e", 0.2238, 0.0009, 0.2051], ["Sb", "4e", 0.3598, 0.1391, 0.6154], ["Te", "4e", 0.1534, 0.6345, 0.318]], "relaxed_in": "r²SCAN", "before_relaxation": {"source": "a calculated one from the Materials Project", "space_group": "P2_1/c", "cell": {"a": 6.661, "b": 6.563, "c": 6.733, "beta": 113.57}, "sites": [["Os", "4e", 0.2241, 0.0008, 0.2049], ["Sb", "4e", 0.36, 0.1394, 0.6148], ["Te", "4e", 0.1532, 0.6346, 0.3175]]}}, "notes_on_the_results": {"notes": ["Through its 3 Te, Os shares an edge with 1 Os, and corners with 4 Os (Os–Te–Os 125 to 128°) and 9 Sb. Through its 3 Te, Sb shares an edge with 1 Sb, and corners with 9 Os and 4 Sb (Sb–Te–Sb 74 to 132°).", "The OsTe₂ in the mixture lies 15 meV per atom below a measured form, which is in space group Pa-3 (COD 8104490).", "The relaxed crystal is itself among the listed phases, one from the Materials Project, and the Materials Project or the COD lists a sample in its space group.", "No moments survive from a start with parallel spins.", "The band gap is indirect, from the zone-boundary point k = (0.5, 0, 0) to Γ. The least direct gap lies at a point near k = (0.13, 0.27, 0.07). Here k is in the reciprocal axes of the conventional cell.", "Without spin–orbit coupling, a narrow gap in r²SCAN of a compound of Sb, Te, Hg or Tl can be too wide as well as too narrow."]}, "run_times": {"relaxation_and_ground_state": ["Our DFT code, r²SCAN single point, 3 runs (12 atoms): from 13 s (48 k-points) to 22 s (150 k-points) on 4 vCPUs (AMD EPYC), summing to 55 s.", "Our DFT code, r²SCAN single point (12 atoms, 192 k-points): 13 s on 16 vCPUs (AMD EPYC).", "Our DFT code, r²SCAN relaxation (12 atoms, 72 k-points, 7 steps): 12 s on 16 vCPUs (AMD EPYC).", "Our DFT code, r²SCAN single point with band energies, 2 runs (12 atoms, 96 k-points): 13 s (bands at 58 k-points) and 14 s (bands at 161 k-points) on 16 vCPUs (AMD EPYC).", "Our DFT code, r²SCAN single point with band energies (12 atoms, 96 k-points, bands at 17 k-points): 27 s on 4 vCPUs (AMD EPYC).", "Our DFT code, r²SCAN+SOC single point with band energies (12 atoms, 48 k-points, bands at 14 k-points): 20 s on 16 vCPUs (AMD EPYC).", "Together these used 25 vCPU-minutes."]}}